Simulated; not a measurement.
{"formula": "LaNiAsO", "space_group": "P4/nmm", "property": "orbital make-up of the electronic states", "method": {"name": "r²SCAN, with Löwdin's projections of the states", "program": "our DFT code", "known_error": "In our tests on 61 crystals, our DFT code and VASP agreed within 0.05 eV on a centre and 1 point on a share nine times in ten, but another choice of orbitals often changes a share by 10 to 60% of itself, and typically moves a centre by 0.1 eV, or by 0.3 for an early metal's d and 0.7 for a metal's p."}, "notes": ["Our DFT code projects the states on free atoms' orbitals, made orthogonal by Löwdin's method, and our own script averages over energy, so counts and shares are approximate.", "A shell's centre is the mean energy of the middle 80% of its filled states, over all its element's atoms, and its marks are the means around their 10% and 90% points. Its count includes its share of the bonds, so a formally empty shell has one too.", "What a shell has below the lowest energy that is counted, as in the 2s bands of N, O and F, is left out, so its count can be short.", "Energies are from the Fermi level, and states are counted down to −12 eV, or −17 for As 4s. A shell may have gaps between its marks, so its centre is a mean and needn't be a level. Weight in a distant band can pull a mark far out, and the centre too.", "Densities of states are of both spins, and are converged to about 5%, except beside narrow peaks and in dips. Those at the Fermi level are averaged over about 0.1 eV, so beside a steep edge they take in its tail.", "The rest of the states lies in shells that aren't named, such as most elements' outer s, or in no orbital, as between the atoms. Most metals' empty p shells aren't projected on, so their neighbours' counts and shares take in part of that weight.", "The d shell of La is wide enough to take in part of the neighbours' states, so its weight in the filled states and at the Fermi level can be too high.", "The f shell of La is empty in the free atom, so its count is mixed in from other states, and its weight in the filled states and at the Fermi level depends much on the projection."], "values": {"filled_shells": {"La 5d": {"electrons_per_atom": 1.4, "centre_eV": -4.2, "lower_mark_eV": -6.1, "upper_mark_eV": -1.5}, "La 4f": {"electrons_per_atom": 0.2, "centre_eV": -3.35, "lower_mark_eV": -4.7, "upper_mark_eV": -0.8}, "Ni 3d": {"electrons_per_atom": 8.9, "centre_eV": -2.25, "lower_mark_eV": -4.0, "upper_mark_eV": -0.9}, "As 4s": {"electrons_per_atom": 1.7, "centre_eV": -11.71, "lower_mark_eV": -12.6, "upper_mark_eV": -8.4}, "As 4p": {"electrons_per_atom": 3.8, "centre_eV": -3.82, "lower_mark_eV": -5.6, "upper_mark_eV": -1.0}, "O 2p": {"electrons_per_atom": 4.7, "centre_eV": -4.06, "lower_mark_eV": -4.8, "upper_mark_eV": -3.1}}, "states_at_the_fermi_level_per_eV_per_atom": 0.38, "mean_states_per_eV_per_atom_in_ranges_from_the_fermi_level": {"−1.5 to 0 eV": 0.43, "−0.3 to 0 eV": 0.36, "0 to 0.3 eV": 0.45, "0 to 1.5 eV": 0.33}, "shares_at_the_fermi_level_percent": {"Ni 3d": 44, "As 4p": 34, "La 5d": 9, "La 4f": 4, "O 2p": 2, "As 4s": 1, "the rest": 6}, "states_at_the_fermi_level_per_eV_per_atom_of_its_element": {"La 5d": 0.14, "La 4f": 0.054, "Ni 3d": 0.66, "As 4s": 0.012, "As 4p": 0.51, "O 2p": 0.037}}, "structure": {"origin_choice": 2, "cell": {"a": 4.099, "c": 8.294}, "sites": [["La", "2c", 0.25, 0.25, 0.3538], ["Ni", "2a", 0.75, 0.25, 0], ["As", "2c", 0.25, 0.25, 0.8654], ["O", "2b", 0.75, 0.25, 0.5]], "relaxed_in": "r²SCAN", "starting_structure": "a calculated one from the Materials Project"}, "ground_state": {"method": "r²SCAN", "program": "our DFT code", "energy_above_hull_meV_per_atom": 0, "magnetic_order": "none"}, "notes_on_the_results": {"notes": ["Within 1.5 eV of the Fermi level the density of states, per eV and atom and averaged over about 0.1 eV, is highest (0.69) at −0.90 eV. It stays above half of that from −1.03 to +0.62 eV. Within 1.5 eV of the Fermi level it is lowest (0.084) at the upper end of that range."]}, "run_times": {"this_property": ["Our DFT code, r²SCAN single point with density of states (8 atoms, 405 k-points, 2,048-point k-mesh for the density of states): 11 s on 16 vCPUs (AMD EPYC)."]}}